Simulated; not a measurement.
{"formula": "SrMg2Au2", "space_group": "I4/mmm", "property": "Bader charges", "method": {"name": "r²SCAN, with Bader's analysis of the density", "program": "our DFT code", "known_error": "In our tests on over 100 crystals, our DFT code's and VASP's mean charges of an element differed by 0.01 e in the median, and by about 0.3 e at most, in perchlorates, where our DFT code's match a calculation with all the electrons."}, "notes": ["A Bader charge is not an oxidation state: in a salt it's usually smaller, and in an alloy it also counts how the atoms share the space.", "Our own script averages the atoms' charges, and gives any maximum of the density on a bond between two like atoms of a non-metal or metalloid to those atoms.", "Electrons between the atoms, as in an electride, count as an atom's unless the density has a maximum there.", "The values leave out spin–orbit coupling."], "values": {"mean_charges_e": {"Sr": 1.42, "Mg": 1.46, "Au": -2.17}, "mean_basin_volumes_Å3": {"Sr": 20.1, "Mg": 7.7, "Au": 41.4}}, "structure": {"cell": {"a": 4.369, "c": 12.386}, "sites": [["Sr", "2a", 0, 0, 0], ["Mg", "4d", 0, 0.5, 0.25], ["Au", "4e", 0, 0, 0.3857]], "relaxed_in": "r²SCAN", "starting_structure": "a calculated one from the Open Quantum Materials Database"}, "ground_state": {"method": "r²SCAN", "program": "our DFT code", "energy_above_hull_meV_per_atom": 0, "magnetic_order": "none"}, "run_times": {"this_property": ["Our DFT code, r²SCAN single point with Bader charges (5 atoms, 800 k-points): 13 s on 4 vCPUs (AMD EPYC)."]}}